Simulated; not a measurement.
{"step": "W(C2H5)F4* → WF4* + C2H5*", "face": "W(110)", "about": "Part of a network of reactions for the thermal atomic layer deposition of W on itself. The slab was cut from the crystal at rev-vdW-DF2's lattice (a = 3.172 Å), and is 6.7 Å thick, with its lowest 50% of atoms held. In rev-vdW-DF2's tests of this slab with Cl, CO and an adatom, a finer k-mesh than the energies' moved an energy of adsorption by up to 0.04 eV (2.1%), a wider cell (where the site was the same) by 0.010 eV (0.5%), and more held layers by 0.02 eV (0.8%), where the percentages are of those energies' mean size.", "method": "Plane-wave PAW DFT in our DFT code. rev-vdW-DF2 made the structures and vibrations, from starts that learned potentials proposed, and r²SCAN+rVV10, optB88-vdW and RPBE are single points on those structures. optB88-vdW is close kin to rev-vdW-DF2, so their agreement shows little, and RPBE has no dispersion, so it binds large fragments too weakly. A star marks what is adsorbed. Each fragment is alone in its cell on a clean face, where a film that grows is crowded and rough. Energies are electronic, with no zero-point energy unless they say so. The slab is W64, with its lowest 32 atoms held, in a cell of 1.14 nm² by 25 Å, with a dipole correction. Its k-mesh is 3×3 for structures and 3×3 for energies, which are extrapolated from a Gaussian smearing of 0.2 eV. Each energy had a search for lower electronic states. rev-vdW-DF2's also tested for a magnet, and the other methods have spin only where it found one. Wavenumbers are with the slab held still, so by the reduced mass the stretch of a bond to one of its atoms is too low, by up to about half where that atom is much the lighter. Reactants and products are each at their lowest found, and apart, from runs that aren't among those timed here. Atoms count as bonded within 1.22 times the sum of their covalent radii plus 0.1 Å, and hollows of different stacking aren't told apart.", "search": "The learned potential PET-MAD began 18 scans and 40 guesses with the bonds half made, and refined the lowest, which it also tried at 24 other places. Another learned potential climbed from 32 copies of the lowest tops. DFT tried 3 of the lowest paths, and a lower one may exist. Moves between sites and conformers are taken to be faster than the step. One calculator jumped between all these structures, which is the likely cause of any warning on its trajectory's energy.", "known_errors": ["Against 15 barriers of small molecules on Ru, Rh, Ir and NiAl, derived from measurements (three are those of functionals that match molecular beams, one of them RPBE), the mean absolute error was 0.41 eV (46% of the mean size) in rev-vdW-DF2, 0.50 (55%) in r²SCAN+rVV10, 0.35 (39%) in optB88-vdW and 0.16 (18%) in RPBE. On average rev-vdW-DF2 put the 7 from the gas 0.56 eV (77%) too low, the 5 splittings on the surface 0.29 eV (31%) too low and the 3 recombinations 0.28 eV (22%) too high. In rev-vdW-DF2, 29 differences between them of over 0.2 eV (0.87 on average) were 58% off, and 86% had the right sign. So rev-vdW-DF2 missed our pass mark (0.2 eV and 25%, with differences under 50% off and 85% right in sign). RPBE met it. Trends between faces are barely tested. No measured case had a halogen, a precursor or a large ligand, or was on Mo or a silicide.", "In all 26 whole reactions that were checked against tabulated enthalpies (of metal halides, carbonyls and RuO₄), all four methods put the way from the gaseous precursor to the film too far uphill, by a mean 1.6 to 1.9 eV a molecule (47% to 57% of the mean size). Their spread doesn't show this error, and how it's shared among the steps is unknown.", "A random 162 steps were searched again on PET-MAD alone, about three times as hard and from another seed. In rev-vdW-DF2 its top was over 0.1 eV lower (about 14% of a typical barrier) in 24, and that much higher in 11. Only 10 of the lower ones were converged saddles that lead to the products, and those were at most 0.5 eV lower.", "As a test of the program alone, VASP made r²SCAN+rVV10 single points on the same structures for 1099 steps of smaller fragments without spin. Its barriers differed from our DFT code's by a mean 0.004 eV (0.6% of their mean size), and by at most 0.03."], "outcome": "The top is a saddle that was converged on DFT's forces, with a negative curvature along its mode. DFT relaxations from its two sides gave the structures before and after it. Those could stop at 0.05 eV/Å, so either may be a shelf and no true minimum.", "top_above_the_reactants_eV": {"rev-vdW-DF2": 0.25, "r²SCAN+rVV10": 0.21, "optB88-vdW": 0.29, "RPBE": 0.42, "range": "0.21 eV, 72% of their mean size (0.08 eV without RPBE)"}, "reaction_energy_eV": {"rev-vdW-DF2": -0.73, "r²SCAN+rVV10": -0.85, "optB88-vdW": -0.63, "RPBE": -0.69, "range": "0.22 eV, 30% of their mean size (0.22 eV without RPBE)", "signs": "agree"}, "rates": {"about": "By transition-state theory, at kT/h over the highest in free energy of the top and the two sides, with no tunnelling, diffusion or count of equivalent paths. Where two fragments meet, a constant is per site, and is to be multiplied by both coverages. The adsorbate's atoms vibrate harmonically on a rigid slab, with imaginary modes and those under 50 cm⁻¹ raised to that, which understates the entropy of what is loosely bound.", "°C": [200, 300, 400], "forward": {"rev-vdW-DF2_zero_point_change_to_the_top_eV": -0.03, "rev-vdW-DF2_prefactor_over_the_top_at_300_°C_per_s": "2.1e+12", "log10_rate_constant_per_s": {"rev-vdW-DF2": [10.0, 10.4, 10.7], "r²SCAN+rVV10": [10.3, 10.7, 10.9], "optB88-vdW": [9.5, 10.0, 10.4], "RPBE": [8.1, 8.9, 9.4], "range": [2.2, 1.8, 1.5], "range_without_RPBE": [0.8, 0.7, 0.5]}}, "backward": {"rev-vdW-DF2_zero_point_change_to_the_top_eV": 0.01, "rev-vdW-DF2_prefactor_over_the_top_at_300_°C_per_s": "2.5e+12", "log10_rate_constant_per_s": {"rev-vdW-DF2": [1.8, 3.7, 5.0], "r²SCAN+rVV10": [0.9, 2.9, 4.3], "optB88-vdW": [2.4, 4.2, 5.4], "RPBE": [0.4, 2.5, 4.0], "range": [2.0, 1.7, 1.4], "range_without_RPBE": [1.5, 1.3, 1.1]}}}, "in_rev-vdW-DF2": {"apart": {"W(C2H5)F4*": "W to 4 W; C to 1 W; H to 1 W; F to 1 W (×3)", "WF4*": "W to 4 W; F to 1 W (×3)", "C2H5*": "C to 3 W; H to 1 W (×3); C to 1 W"}, "along_the_path": {"before": {"eV_against_the_top_on_the_structures_mesh": -0.11, "parting_W1–C2_Å": 2.52, "bonded": "W to 4 W; C to 2 W; H to 1 W; F to 1 W (×3)"}, "top": {"eV_against_the_top_on_the_structures_mesh": 0.0, "parting_W1–C2_Å": 2.69, "bonded": "W to 4 W; C to 2 W; H to 1 W (×2); F to 1 W (×3)"}, "after": {"eV_against_the_top_on_the_structures_mesh": -1.04, "parting_W1–C2_Å": 4.74, "bonded": "W to 4 W; C to 3 W; H to 1 W (×2); C to 1 W; F to 1 W (×3)"}}, "at_the_top": {"bonds_to_the_slab_Å": {"W1–W(s)": [2.53, 2.83, 2.96, 3.08], "C2–W(s)": [2.38, 2.42], "H4–W(s)": [1.95], "H6–W(s)": [2.15], "F10–W(s)": [2.29], "F11–W(s)": [2.19], "F12–W(s)": [2.15]}, "own_bonds_Å": {"C2–H4": 1.18, "C2–C5": 1.53, "W1–F9": 1.92, "W1–F10": 2.01, "W1–F11": 2.0, "W1–F12": 2.05}, "bader_charge_e": -1.43, "bader_charges_e": {"W1": 1.66, "C2": -0.42, "C5": 0.02, "F9": -0.64, "F10": -0.69, "F11": -0.67, "F12": -0.68}, "work_function_eV": {"clean": 5.02, "with_it": 4.94}, "d_band_centre_of_the_bonded_atoms_when_clean_eV": 0.0, "largest_move_of_a_slab_atom_Å": 0.14, "wavenumbers_cm-1": "46i 73 95 107 124 140 147 164 191 209 224 242 265 289 316 344 383 438 455 470 559 609 922 966 987 1121 1200 1305 1382 1456 1530 2165 2645 2873 2933 3034", "structure_Å": "W1 0.00 0.00 2.15; C2 -2.28 -1.43 2.01; H3 -2.12 -0.67 2.81; H4 -3.41 -1.11 1.95; C5 -2.27 -2.78 2.72; H6 -2.68 -3.64 2.11; H7 -1.27 -3.07 3.04; H8 -2.94 -2.78 3.60; F9 -0.16 -1.01 3.77; F10 -1.47 1.35 2.36; F11 1.14 1.65 2.21; F12 1.83 -0.91 2.27; W(s) -0.90 -1.17 0.09; W(s) -1.72 1.51 0.09; W(s) 1.88 -1.07 0.13; W(s) 1.05 1.55 0.02; W(s) -3.61 -1.08 0.02; W(s) -2.67 -3.73 -0.04"}}, "run_times": ["a search for a fragment's poses with the learned potential PET-MAD (76 atoms): 498 s on 16 vCPUs (Intel Xeon).", "a search for a step's saddles with the learned potential PET-MAD (76 atoms): 883 s on 16 vCPUs (Intel Xeon).", "rev-vdW-DF2 search for a saddle and its ends in our DFT code, with the learned potential PET-MAD choosing the steps, 2 runs (76 atoms): 3,038 to 3,541 s each on 16 vCPUs (Intel Xeon).", "rev-vdW-DF2 relaxation of a slab in our DFT code (64 atoms): 78 s on 16 vCPUs (Intel Xeon).", "rev-vdW-DF2 single point on a slab in our DFT code, with a search for lower electronic states, 3 runs (64 to 76 atoms): 122 to 396 s each on 16 vCPUs (AMD EPYC, Intel Xeon).", "r²SCAN+rVV10 single point on a slab in our DFT code, with a search for lower electronic states, 2 runs (64 to 76 atoms): 151 to 199 s each on 16 vCPUs (AMD EPYC).", "optB88-vdW single point on a slab in our DFT code, with a search for lower electronic states, 2 runs (64 to 76 atoms): 45 to 127 s each on 16 vCPUs (AMD EPYC, Intel Xeon).", "RPBE single point on a slab in our DFT code, with a search for lower electronic states, 2 runs (64 to 76 atoms): 29 to 65 s each on 16 vCPUs (AMD EPYC, Intel Xeon).", "searches for saddles and their ends with a learned potential, and not DFT (76 atoms): 30 s on one shared H100.", "rev-vdW-DF2 force constants of an adsorbate by finite differences in our DFT code, 2 runs (76 atoms): 1,927 to 2,201 s each on 16 vCPUs (Intel Xeon)."]}